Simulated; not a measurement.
{"formula": "Y3Ni8Zn", "space_group": "R3m", "property": "electric field gradients and quadrupole couplings", "method": {"name": "r²SCAN", "program": "our DFT code", "known_error": "In our tests on 74 crystals, 83 quadrupole couplings of various elements lay typically 10% from the measured ones, and within 25% four times in five, though small ones can be far off."}, "notes": ["The gradients are for atoms at rest. Vzz is the tensor's principal value of largest size. A coupling is the size of eQVzz/h, for the isotope's tabulated quadrupole moment Q (Stone, IAEA, INDC(NDS)-0833, 2021). A site's number counts its element's sites in the structure's order.", "The gradient at Ni1, Ni2, Ni3 and Ni4 is less sure than the known error says. In our repeats of gradients over 0.3 × 10²¹ V/m² that passed our other checks, our DFT code's and VASP's sizes differed by over a quarter at 17 of 48 sites of Ni and 12 of 44 of Ir, against 4% of all others."], "structure": {"cell": {"a": 4.94, "c": 24.292}, "sites": [["Y", "3a", 0, 0, 0], ["Y", "3a", 0, 0, 0.1291], ["Y", "3a", 0, 0, 0.5157], ["Ni", "3a", 0, 0, 0.318], ["Ni", "3a", 0, 0, 0.8185], ["Ni", "9b", 0.1681, 0.8319, 0.4006], ["Ni", "9b", 0.1686, 0.8314, 0.903], ["Zn", "3a", 0, 0, 0.6374]], "relaxed_in": "r²SCAN", "starting_structure": "a calculated one from the Alexandria database"}, "values": {"sites": {"Y1": {"Vzz_1e21_V_per_m2": 2.99, "asymmetry": 0.0}, "Y2": {"Vzz_1e21_V_per_m2": -0.14, "asymmetry": 0.0}, "Y3": {"Vzz_1e21_V_per_m2": -0.19, "asymmetry": 0.0}, "Ni1": {"Vzz_1e21_V_per_m2": -2.3, "asymmetry": 0.0, "isotope": "61Ni", "quadrupole_coupling_size_MHz": 9.0, "highest_NQR_line_MHz": 4.5}, "Ni2": {"Vzz_1e21_V_per_m2": -3.98, "asymmetry": 0.0, "isotope": "61Ni", "quadrupole_coupling_size_MHz": 15.6, "highest_NQR_line_MHz": 7.79}, "Ni3": {"Vzz_1e21_V_per_m2": -3.87, "asymmetry": 0.47, "isotope": "61Ni", "quadrupole_coupling_size_MHz": 15.2, "highest_NQR_line_MHz": 7.86}, "Ni4": {"Vzz_1e21_V_per_m2": -3.69, "asymmetry": 0.14, "isotope": "61Ni", "quadrupole_coupling_size_MHz": 14.4, "highest_NQR_line_MHz": 7.25}, "Zn": {"Vzz_1e21_V_per_m2": -1.13, "asymmetry": 0.0, "Vzz_axis": "along c (towards a neighbouring Y)", "isotope": "67Zn", "quadrupole_coupling_size_MHz": 3.34, "highest_NQR_line_MHz": 1.0}}}, "ground_state": {"method": "r²SCAN", "program": "our DFT code", "energy_above_hull_meV_per_atom": 22, "magnetic_order": "none"}, "notes_on_the_results": {"notes": ["At Y1, Y2, Y3, Ni1, Ni2, Ni3 and Ni4, a coarser mesh of k-points may change the gradient by up to a quarter, or by 0.04 × 10²¹ V/m² where it is small."]}, "run_times": {"this_property": ["Our DFT code, r²SCAN single point with electric field gradients (12 atoms, 1,323 k-points): 39 s on 16 vCPUs (AMD EPYC).", "Our DFT code, r²SCAN single point with electric field gradients (12 atoms, 500 k-points): 61 s on 4 vCPUs (AMD EPYC).", "Together these used 14 vCPU-minutes."]}}